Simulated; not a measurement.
{"formula": "AgAl7", "space_group": "Fmmm", "property": "relaxed structure and formation energy", "method": {"name": "r²SCAN", "program": "dft", "known_error": "On alloys and other crystals with few anions or none in our tests, it missed measured formation enthalpies by 0.05 eV per atom and volumes by 1.5% on average. Its competing phases and elements may have used any of our builds. Put on one zero, their energies agreed within 0.13 meV per atom in nine of ten, but about one magnetic run in fifty ended in another state."}, "notes": ["A learned potential took the relaxation's first steps, and DFT finished it. No distortion of lower symmetry was looked for, except any that an order of spins or orbitals brings, so the crystal may be unstable against one.", "The hull is built from a list of measured and predicted phases of these elements, in the same method. Most of those were relaxed by a learned potential and then loosely by DFT, which in a few left the potential's cell as it was.", "In our tests the cohesive energies of 22 transition metals missed by 0.4 eV per atom on average, and a compound carries its elements' errors in proportion.", "The states at the Fermi level are averaged over about 0.1 eV.", "A label such as Al1 counts that element's sites, in the structure's order.", "The formation energy is relative to fcc Ag and fcc Al."], "caution": "Some of these results are doubtful; see the notes after them.", "values": {"formation_energy_eV_per_atom": 0.032, "energy_above_hull_meV_per_atom": 43, "cohesive_energy_eV_per_atom": 3.47, "band_gap_eV": 0.0, "states_at_fermi_level_per_eV_per_atom": 0.36, "unenhanced_sommerfeld_coefficient_mJ_per_K2_per_mol_of_atoms": 0.85, "density_g_per_cm3": 3.8, "volume_Å3_per_atom": 16.21, "magnetic_order": "none", "dimensions_of_bonding": 3, "is_polar": false, "nearest_neighbours_Å": {"Al–Al": 2.79, "Ag–Al": 2.83}, "neighbours": {"Ag": "12 Al (4 at 2.83 and 8 at 2.86 Å) [cuboctahedron]", "Al1": "10 Al (2 at 2.81 and 8 at 2.86 Å) and 2 Ag at 2.83 Å [cuboctahedron]", "Al2": "11 Al (1 at 2.81, 6 at 2.83 and 4 at 2.85 Å) and 1 Ag at 2.83 Å [cuboctahedron]", "Al3": "10 Al at 2.79 to 2.86 Å and 2 Ag at 2.86 Å [cuboctahedron]"}, "lowest_mixture_of_other_formulas": [{"formula": "Al", "share_of_atoms": 0.75}, {"formula": "AgAl", "space_group": "Pmmn", "share_of_atoms": 0.25, "formation_energy_eV_per_atom": -0.043, "structure_is_from": "Alexandria"}], "energy_above_that_mixture_meV_per_atom": 43}, "structure": {"cell": {"a": 5.663, "b": 8.118, "c": 11.281}, "sites": [["Ag", "4a", 0, 0, 0], ["Al", "4b", 0, 0, 0.5], ["Al", "8i", 0, 0, 0.2512], ["Al", "16j", 0.25, 0.25, 0.1264]], "relaxed_in": "r²SCAN", "before_relaxation": {"source": "a calculated one from the Alexandria database", "space_group": "Fmmm", "cell": {"a": 5.685, "b": 8.176, "c": 11.539}, "sites": [["Ag", "4a", 0, 0, 0], ["Al", "4b", 0, 0, 0.5], ["Al", "8i", 0, 0, 0.2508], ["Al", "16j", 0.25, 0.25, 0.1259]]}}, "notes_on_the_results": {"notes": ["Another structure of this formula, one from Alexandria in space group R-3m, lies 35 meV per atom below the crystal. That structure has a formation energy of −0.002 eV per atom and 16.1 Å³ per atom, and is listed with 8 atoms in its primitive cell. On its own mesh of k-points, that structure's gap is zero in r²SCAN.", "No moments survive from a start with parallel spins."]}, "run_times": {"relaxation_and_ground_state": ["The learned potential PET-MAD, first guess at the structure, which DFT may not use (8 atoms): 9 s on 4 vCPUs (AMD EPYC).", "r²SCAN single point, 4 runs (8 atoms): from 7 s (245 k-points, light settings) to 22 s (720 k-points) on 4 vCPUs (Intel Xeon), summing to 50 s.", "r²SCAN relaxation, 2 runs (8 atoms, 6 steps): 4 s (320 k-points) and 5 s (720 k-points) on 16 vCPUs (AMD EPYC).", "r²SCAN single point with band energies (8 atoms, 384 k-points, bands at 264 k-points): 5 s on 16 vCPUs (AMD EPYC).", "Together these used 7.7 vCPU-minutes."]}}